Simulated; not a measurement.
{"series": "the vacancy at site 204 in a stack of SiO₂ on Si(001) (model 3), and in stacks of the same bonding, by the channel's share of Ge", "what_changes": "the channel's share of Ge", "about": "These values are gathered from the members' own records, and the series may have further members that aren't given here. A pair of members is compared in the methods that have both. The methods disagree on it if two put it in opposite orders, each by more than any stated margin, and it's otherwise too close to tell if one is within that margin. Signs are counted likewise. A percentage is null where the mean size is within the margin. Agreement between methods doesn't show that they're right.", "quantities": [{"quantity": "the level +2/+1, in eV over the valence edge that each member names", "methods_and_checks": [{"for": ["0%: a vacancy of O, 2.7 Å into the amorphous SiO₂ from interface 1, Si(001) under SiO₂ (at O204, which was bonded to two Si), from the valence edge of Si"], "about": "Plane-wave PAW DFT, with waves that fade out about a cutoff of 510 eV and end at 561, the one k-point (¼, ¼, ¼) and 0.01 eV of Gaussian smearing. The meta-GGA r²SCAN and the screened hybrid HSE06 each relaxed all the atoms, at a fixed lattice. Each cell is a periodic stack of 200 to 350 atoms or so, and a charge's images are corrected for in a model of layered dielectrics. Each charge has the lowest form that a search found near that site with the charge kept at the defect. Where a level lies outside the stack's gap, one of its charges is only metastable, and may lie several eV over a form that gives its carrier to the bands. A layer's band edges are calculated apart, in the same functional on a k-mesh, and lined up by the potential at its inner atoms. They are the bulk material's, and lack a thin layer's confinement, though a monolayer's are those of the lone sheet. A crystal's have r²SCAN's shift from spin–orbit coupling, which nothing else has, and a glass's lie in the tails of its bands. Against 10 measured levels of dangling bonds at Si and SiC under SiO₂, HSE06 was 0.58 eV off on average (28% of the gap). That failed our check, as it did no better between like cases than predicting no change. On Si its +1/0 levels were on average 0.31 eV too low (28%), and its 0/−1 levels 0.13 eV too high (12%). On SiC those of a C adatom over a second-layer C, which may not be the measured centre, were 2.01 eV too high (62%). Against 46 measured levels of main-group defects in bulk crystals, placed in the middle of such stacks' channels, HSE06 gave a value for 43, and was 0.13 eV off on average (7% of the gap). That missed our marks, but beat predicting no change between like cases. Against 24 measured levels of transition metals placed likewise, HSE06 was 0.18 eV off on average (13% of the gap). That passed our check. Against 9 measured levels in insulators, which are less surely assigned, HSE06 gave a value for 7, and was 0.54 eV off on average (8% of the insulator's calculated gap), mostly too low. That missed our marks, but beat predicting no change between like cases. Against 36 measured valence offsets at insulators, HSE06 was 0.73 eV off on average (36% of their size), mostly too low. That missed our marks, but beat predicting no change between like cases. HSE06's isotropic hyperfine couplings were a median of 22% from 9 measured ones. That missed our marks, but beat predicting no change between like cases. On SiO₂ on Si(001) (model 3): The disorder of so small a cell leaves a built-in field of about 0.5 V/nm in the film, in HSE06, which shifts its levels with depth."}, {"for": ["25%: a vacancy of O, 2.7 Å into the amorphous SiO₂ from interface 1, strained Si₀.₇₅Ge₀.₂₅(001) under SiO₂ (at O204, which was bonded to two Si), from the valence edge of Si₀.₇₅Ge₀.₂₅"], "about": "Plane-wave PAW DFT, with waves that fade out about a cutoff of 510 eV and end at 561, the one k-point (¼, ¼, ¼) and 0.01 eV of Gaussian smearing. The meta-GGA r²SCAN and the screened hybrid HSE06 each relaxed all the atoms, at a fixed lattice. Each cell is a periodic stack of 200 to 350 atoms or so, and a charge's images are corrected for in a model of layered dielectrics. Each charge has the lowest form that a search found near that site with the charge kept at the defect. Where a level lies outside the stack's gap, one of its charges is only metastable, and may lie several eV over a form that gives its carrier to the bands. A layer's band edges are calculated apart, in the same functional on a k-mesh, and lined up by the potential at its inner atoms. They are the bulk material's, and lack a thin layer's confinement, though a monolayer's are those of the lone sheet. A crystal's have r²SCAN's shift from spin–orbit coupling, which nothing else has, and a glass's lie in the tails of its bands. Against 10 measured levels of dangling bonds at Si and SiC under SiO₂, HSE06 was 0.58 eV off on average (28% of the gap). That failed our check, as it did no better between like cases than predicting no change. On Si its +1/0 levels were on average 0.31 eV too low (28%), and its 0/−1 levels 0.13 eV too high (12%). On SiC those of a C adatom over a second-layer C, which may not be the measured centre, were 2.01 eV too high (62%). Against 46 measured levels of main-group defects in bulk crystals, placed in the middle of such stacks' channels, HSE06 gave a value for 43, and was 0.13 eV off on average (7% of the gap). That missed our marks, but beat predicting no change between like cases. Against 24 measured levels of transition metals placed likewise, HSE06 was 0.18 eV off on average (13% of the gap). That passed our check. Against 9 measured levels in insulators, which are less surely assigned, HSE06 gave a value for 7, and was 0.54 eV off on average (8% of the insulator's calculated gap), mostly too low. That missed our marks, but beat predicting no change between like cases. Against 36 measured valence offsets at insulators, HSE06 was 0.73 eV off on average (36% of their size), mostly too low. That missed our marks, but beat predicting no change between like cases. HSE06's isotropic hyperfine couplings were a median of 22% from 9 measured ones. That missed our marks, but beat predicting no change between like cases. On SiO₂ on strained Si₀.₇₅Ge₀.₂₅(001): The disorder of so small a cell leaves a built-in field of about 0.5 V/nm in the film, in HSE06, which shifts its levels with depth. The alloy's order has two planes of pure Si and two of half Ge in turn, which a trend with depth will follow. The three planes beside interface 2 have no Ge."}, {"for": ["50%: a vacancy of O, 2.7 Å into the amorphous SiO₂ from interface 1, strained Si₀.₅Ge₀.₅(001) under SiO₂ (at O204, which was bonded to two Si), from the valence edge of Si₀.₅Ge₀.₅"], "about": "Plane-wave PAW DFT, with waves that fade out about a cutoff of 510 eV and end at 561, the one k-point (¼, ¼, ¼) and 0.01 eV of Gaussian smearing. The meta-GGA r²SCAN and the screened hybrid HSE06 each relaxed all the atoms, at a fixed lattice. Each cell is a periodic stack of 200 to 350 atoms or so, and a charge's images are corrected for in a model of layered dielectrics. Each charge has the lowest form that a search found near that site with the charge kept at the defect. Where a level lies outside the stack's gap, one of its charges is only metastable, and may lie several eV over a form that gives its carrier to the bands. A layer's band edges are calculated apart, in the same functional on a k-mesh, and lined up by the potential at its inner atoms. They are the bulk material's, and lack a thin layer's confinement, though a monolayer's are those of the lone sheet. A crystal's have r²SCAN's shift from spin–orbit coupling, which nothing else has, and a glass's lie in the tails of its bands. Against 10 measured levels of dangling bonds at Si and SiC under SiO₂, HSE06 was 0.58 eV off on average (28% of the gap). That failed our check, as it did no better between like cases than predicting no change. On Si its +1/0 levels were on average 0.31 eV too low (28%), and its 0/−1 levels 0.13 eV too high (12%). On SiC those of a C adatom over a second-layer C, which may not be the measured centre, were 2.01 eV too high (62%). Against 46 measured levels of main-group defects in bulk crystals, placed in the middle of such stacks' channels, HSE06 gave a value for 43, and was 0.13 eV off on average (7% of the gap). That missed our marks, but beat predicting no change between like cases. Against 24 measured levels of transition metals placed likewise, HSE06 was 0.18 eV off on average (13% of the gap). That passed our check. Against 9 measured levels in insulators, which are less surely assigned, HSE06 gave a value for 7, and was 0.54 eV off on average (8% of the insulator's calculated gap), mostly too low. That missed our marks, but beat predicting no change between like cases. Against 36 measured valence offsets at insulators, HSE06 was 0.73 eV off on average (36% of their size), mostly too low. That missed our marks, but beat predicting no change between like cases. HSE06's isotropic hyperfine couplings were a median of 22% from 9 measured ones. That missed our marks, but beat predicting no change between like cases. On SiO₂ on strained Si₀.₅Ge₀.₅(001): The disorder of so small a cell leaves a built-in field of about 0.5 V/nm in the film, in HSE06, which shifts its levels with depth."}], "members": [{"member": "0%: a vacancy of O, 2.7 Å into the amorphous SiO₂ from interface 1, Si(001) under SiO₂ (at O204, which was bonded to two Si), from the valence edge of Si", "note": "In HSE06 these two charges are never the lowest together. A cell of twice the area moves HSE06's energy of charge +2 by +0.19 eV, so the values aren't converged to better than that.", "HSE06": 0.04, "HISS": 0.08, "r²SCAN": -0.07}, {"member": "25%: a vacancy of O, 2.7 Å into the amorphous SiO₂ from interface 1, strained Si₀.₇₅Ge₀.₂₅(001) under SiO₂ (at O204, which was bonded to two Si), from the valence edge of Si₀.₇₅Ge₀.₂₅", "note": "In HSE06 these two charges are never the lowest together. A cell of twice the area moves HSE06's energy of charge +2 by +0.18 eV, so the values aren't converged to better than that.", "HSE06": -0.55, "HISS": -0.45, "TASK": -0.97, "r²SCAN": -0.83}, {"member": "50%: a vacancy of O, 2.7 Å into the amorphous SiO₂ from interface 1, strained Si₀.₅Ge₀.₅(001) under SiO₂ (at O204, which was bonded to two Si), from the valence edge of Si₀.₅Ge₀.₅", "note": "In HSE06 these two charges are never the lowest together. A cell of twice the area moves HSE06's energy of charge +2 by +0.23 eV, so the values aren't converged to better than that.", "HSE06": -0.76, "HISS": -0.68, "TASK": -1.15, "r²SCAN": -1.01}]}, {"quantity": "the level +2/0, in eV over the valence edge that each member names", "methods_and_checks": [{"for": ["0%: a vacancy of O, 2.7 Å into the amorphous SiO₂ from interface 1, Si(001) under SiO₂ (at O204, which was bonded to two Si), from the valence edge of Si"], "about": "Plane-wave PAW DFT, with waves that fade out about a cutoff of 510 eV and end at 561, the one k-point (¼, ¼, ¼) and 0.01 eV of Gaussian smearing. The meta-GGA r²SCAN and the screened hybrid HSE06 each relaxed all the atoms, at a fixed lattice. Each cell is a periodic stack of 200 to 350 atoms or so, and a charge's images are corrected for in a model of layered dielectrics. Each charge has the lowest form that a search found near that site with the charge kept at the defect. Where a level lies outside the stack's gap, one of its charges is only metastable, and may lie several eV over a form that gives its carrier to the bands. A layer's band edges are calculated apart, in the same functional on a k-mesh, and lined up by the potential at its inner atoms. They are the bulk material's, and lack a thin layer's confinement, though a monolayer's are those of the lone sheet. A crystal's have r²SCAN's shift from spin–orbit coupling, which nothing else has, and a glass's lie in the tails of its bands. Against 10 measured levels of dangling bonds at Si and SiC under SiO₂, HSE06 was 0.58 eV off on average (28% of the gap). That failed our check, as it did no better between like cases than predicting no change. On Si its +1/0 levels were on average 0.31 eV too low (28%), and its 0/−1 levels 0.13 eV too high (12%). On SiC those of a C adatom over a second-layer C, which may not be the measured centre, were 2.01 eV too high (62%). Against 46 measured levels of main-group defects in bulk crystals, placed in the middle of such stacks' channels, HSE06 gave a value for 43, and was 0.13 eV off on average (7% of the gap). That missed our marks, but beat predicting no change between like cases. Against 24 measured levels of transition metals placed likewise, HSE06 was 0.18 eV off on average (13% of the gap). That passed our check. Against 9 measured levels in insulators, which are less surely assigned, HSE06 gave a value for 7, and was 0.54 eV off on average (8% of the insulator's calculated gap), mostly too low. That missed our marks, but beat predicting no change between like cases. Against 36 measured valence offsets at insulators, HSE06 was 0.73 eV off on average (36% of their size), mostly too low. That missed our marks, but beat predicting no change between like cases. HSE06's isotropic hyperfine couplings were a median of 22% from 9 measured ones. That missed our marks, but beat predicting no change between like cases. On SiO₂ on Si(001) (model 3): The disorder of so small a cell leaves a built-in field of about 0.5 V/nm in the film, in HSE06, which shifts its levels with depth."}, {"for": ["25%: a vacancy of O, 2.7 Å into the amorphous SiO₂ from interface 1, strained Si₀.₇₅Ge₀.₂₅(001) under SiO₂ (at O204, which was bonded to two Si), from the valence edge of Si₀.₇₅Ge₀.₂₅"], "about": "Plane-wave PAW DFT, with waves that fade out about a cutoff of 510 eV and end at 561, the one k-point (¼, ¼, ¼) and 0.01 eV of Gaussian smearing. The meta-GGA r²SCAN and the screened hybrid HSE06 each relaxed all the atoms, at a fixed lattice. Each cell is a periodic stack of 200 to 350 atoms or so, and a charge's images are corrected for in a model of layered dielectrics. Each charge has the lowest form that a search found near that site with the charge kept at the defect. Where a level lies outside the stack's gap, one of its charges is only metastable, and may lie several eV over a form that gives its carrier to the bands. A layer's band edges are calculated apart, in the same functional on a k-mesh, and lined up by the potential at its inner atoms. They are the bulk material's, and lack a thin layer's confinement, though a monolayer's are those of the lone sheet. A crystal's have r²SCAN's shift from spin–orbit coupling, which nothing else has, and a glass's lie in the tails of its bands. Against 10 measured levels of dangling bonds at Si and SiC under SiO₂, HSE06 was 0.58 eV off on average (28% of the gap). That failed our check, as it did no better between like cases than predicting no change. On Si its +1/0 levels were on average 0.31 eV too low (28%), and its 0/−1 levels 0.13 eV too high (12%). On SiC those of a C adatom over a second-layer C, which may not be the measured centre, were 2.01 eV too high (62%). Against 46 measured levels of main-group defects in bulk crystals, placed in the middle of such stacks' channels, HSE06 gave a value for 43, and was 0.13 eV off on average (7% of the gap). That missed our marks, but beat predicting no change between like cases. Against 24 measured levels of transition metals placed likewise, HSE06 was 0.18 eV off on average (13% of the gap). That passed our check. Against 9 measured levels in insulators, which are less surely assigned, HSE06 gave a value for 7, and was 0.54 eV off on average (8% of the insulator's calculated gap), mostly too low. That missed our marks, but beat predicting no change between like cases. Against 36 measured valence offsets at insulators, HSE06 was 0.73 eV off on average (36% of their size), mostly too low. That missed our marks, but beat predicting no change between like cases. HSE06's isotropic hyperfine couplings were a median of 22% from 9 measured ones. That missed our marks, but beat predicting no change between like cases. On SiO₂ on strained Si₀.₇₅Ge₀.₂₅(001): The disorder of so small a cell leaves a built-in field of about 0.5 V/nm in the film, in HSE06, which shifts its levels with depth. The alloy's order has two planes of pure Si and two of half Ge in turn, which a trend with depth will follow. The three planes beside interface 2 have no Ge."}, {"for": ["50%: a vacancy of O, 2.7 Å into the amorphous SiO₂ from interface 1, strained Si₀.₅Ge₀.₅(001) under SiO₂ (at O204, which was bonded to two Si), from the valence edge of Si₀.₅Ge₀.₅"], "about": "Plane-wave PAW DFT, with waves that fade out about a cutoff of 510 eV and end at 561, the one k-point (¼, ¼, ¼) and 0.01 eV of Gaussian smearing. The meta-GGA r²SCAN and the screened hybrid HSE06 each relaxed all the atoms, at a fixed lattice. Each cell is a periodic stack of 200 to 350 atoms or so, and a charge's images are corrected for in a model of layered dielectrics. Each charge has the lowest form that a search found near that site with the charge kept at the defect. Where a level lies outside the stack's gap, one of its charges is only metastable, and may lie several eV over a form that gives its carrier to the bands. A layer's band edges are calculated apart, in the same functional on a k-mesh, and lined up by the potential at its inner atoms. They are the bulk material's, and lack a thin layer's confinement, though a monolayer's are those of the lone sheet. A crystal's have r²SCAN's shift from spin–orbit coupling, which nothing else has, and a glass's lie in the tails of its bands. Against 10 measured levels of dangling bonds at Si and SiC under SiO₂, HSE06 was 0.58 eV off on average (28% of the gap). That failed our check, as it did no better between like cases than predicting no change. On Si its +1/0 levels were on average 0.31 eV too low (28%), and its 0/−1 levels 0.13 eV too high (12%). On SiC those of a C adatom over a second-layer C, which may not be the measured centre, were 2.01 eV too high (62%). Against 46 measured levels of main-group defects in bulk crystals, placed in the middle of such stacks' channels, HSE06 gave a value for 43, and was 0.13 eV off on average (7% of the gap). That missed our marks, but beat predicting no change between like cases. Against 24 measured levels of transition metals placed likewise, HSE06 was 0.18 eV off on average (13% of the gap). That passed our check. Against 9 measured levels in insulators, which are less surely assigned, HSE06 gave a value for 7, and was 0.54 eV off on average (8% of the insulator's calculated gap), mostly too low. That missed our marks, but beat predicting no change between like cases. Against 36 measured valence offsets at insulators, HSE06 was 0.73 eV off on average (36% of their size), mostly too low. That missed our marks, but beat predicting no change between like cases. HSE06's isotropic hyperfine couplings were a median of 22% from 9 measured ones. That missed our marks, but beat predicting no change between like cases. On SiO₂ on strained Si₀.₅Ge₀.₅(001): The disorder of so small a cell leaves a built-in field of about 0.5 V/nm in the film, in HSE06, which shifts its levels with depth."}], "members": [{"member": "0%: a vacancy of O, 2.7 Å into the amorphous SiO₂ from interface 1, Si(001) under SiO₂ (at O204, which was bonded to two Si), from the valence edge of Si", "note": "A cell of twice the area moves HSE06's energy of charge +2 by +0.19 eV, so the values aren't converged to better than that.", "HSE06": -1.59, "HISS": -1.54, "TASK": -1.96}, {"member": "25%: a vacancy of O, 2.7 Å into the amorphous SiO₂ from interface 1, strained Si₀.₇₅Ge₀.₂₅(001) under SiO₂ (at O204, which was bonded to two Si), from the valence edge of Si₀.₇₅Ge₀.₂₅", "note": "A cell of twice the area moves HSE06's energy of charge +2 by +0.18 eV, so the values aren't converged to better than that.", "HSE06": -1.79, "HISS": -1.75, "TASK": -2.19, "r²SCAN": -1.96}, {"member": "50%: a vacancy of O, 2.7 Å into the amorphous SiO₂ from interface 1, strained Si₀.₅Ge₀.₅(001) under SiO₂ (at O204, which was bonded to two Si), from the valence edge of Si₀.₅Ge₀.₅", "note": "A cell of twice the area moves HSE06's energy of charge +2 by +0.23 eV, so the values aren't converged to better than that.", "HSE06": -2.0, "HISS": -1.99, "TASK": -2.35, "r²SCAN": -2.13}]}, {"quantity": "the level +1/0, in eV over the valence edge that each member names", "methods_and_checks": [{"for": ["0%: a vacancy of O, 2.7 Å into the amorphous SiO₂ from interface 1, Si(001) under SiO₂ (at O204, which was bonded to two Si), from the valence edge of Si"], "about": "Plane-wave PAW DFT, with waves that fade out about a cutoff of 510 eV and end at 561, the one k-point (¼, ¼, ¼) and 0.01 eV of Gaussian smearing. The meta-GGA r²SCAN and the screened hybrid HSE06 each relaxed all the atoms, at a fixed lattice. Each cell is a periodic stack of 200 to 350 atoms or so, and a charge's images are corrected for in a model of layered dielectrics. Each charge has the lowest form that a search found near that site with the charge kept at the defect. Where a level lies outside the stack's gap, one of its charges is only metastable, and may lie several eV over a form that gives its carrier to the bands. A layer's band edges are calculated apart, in the same functional on a k-mesh, and lined up by the potential at its inner atoms. They are the bulk material's, and lack a thin layer's confinement, though a monolayer's are those of the lone sheet. A crystal's have r²SCAN's shift from spin–orbit coupling, which nothing else has, and a glass's lie in the tails of its bands. Against 10 measured levels of dangling bonds at Si and SiC under SiO₂, HSE06 was 0.58 eV off on average (28% of the gap). That failed our check, as it did no better between like cases than predicting no change. On Si its +1/0 levels were on average 0.31 eV too low (28%), and its 0/−1 levels 0.13 eV too high (12%). On SiC those of a C adatom over a second-layer C, which may not be the measured centre, were 2.01 eV too high (62%). Against 46 measured levels of main-group defects in bulk crystals, placed in the middle of such stacks' channels, HSE06 gave a value for 43, and was 0.13 eV off on average (7% of the gap). That missed our marks, but beat predicting no change between like cases. Against 24 measured levels of transition metals placed likewise, HSE06 was 0.18 eV off on average (13% of the gap). That passed our check. Against 9 measured levels in insulators, which are less surely assigned, HSE06 gave a value for 7, and was 0.54 eV off on average (8% of the insulator's calculated gap), mostly too low. That missed our marks, but beat predicting no change between like cases. Against 36 measured valence offsets at insulators, HSE06 was 0.73 eV off on average (36% of their size), mostly too low. That missed our marks, but beat predicting no change between like cases. HSE06's isotropic hyperfine couplings were a median of 22% from 9 measured ones. That missed our marks, but beat predicting no change between like cases. On SiO₂ on Si(001) (model 3): The disorder of so small a cell leaves a built-in field of about 0.5 V/nm in the film, in HSE06, which shifts its levels with depth."}, {"for": ["25%: a vacancy of O, 2.7 Å into the amorphous SiO₂ from interface 1, strained Si₀.₇₅Ge₀.₂₅(001) under SiO₂ (at O204, which was bonded to two Si), from the valence edge of Si₀.₇₅Ge₀.₂₅"], "about": "Plane-wave PAW DFT, with waves that fade out about a cutoff of 510 eV and end at 561, the one k-point (¼, ¼, ¼) and 0.01 eV of Gaussian smearing. The meta-GGA r²SCAN and the screened hybrid HSE06 each relaxed all the atoms, at a fixed lattice. Each cell is a periodic stack of 200 to 350 atoms or so, and a charge's images are corrected for in a model of layered dielectrics. Each charge has the lowest form that a search found near that site with the charge kept at the defect. Where a level lies outside the stack's gap, one of its charges is only metastable, and may lie several eV over a form that gives its carrier to the bands. A layer's band edges are calculated apart, in the same functional on a k-mesh, and lined up by the potential at its inner atoms. They are the bulk material's, and lack a thin layer's confinement, though a monolayer's are those of the lone sheet. A crystal's have r²SCAN's shift from spin–orbit coupling, which nothing else has, and a glass's lie in the tails of its bands. Against 10 measured levels of dangling bonds at Si and SiC under SiO₂, HSE06 was 0.58 eV off on average (28% of the gap). That failed our check, as it did no better between like cases than predicting no change. On Si its +1/0 levels were on average 0.31 eV too low (28%), and its 0/−1 levels 0.13 eV too high (12%). On SiC those of a C adatom over a second-layer C, which may not be the measured centre, were 2.01 eV too high (62%). Against 46 measured levels of main-group defects in bulk crystals, placed in the middle of such stacks' channels, HSE06 gave a value for 43, and was 0.13 eV off on average (7% of the gap). That missed our marks, but beat predicting no change between like cases. Against 24 measured levels of transition metals placed likewise, HSE06 was 0.18 eV off on average (13% of the gap). That passed our check. Against 9 measured levels in insulators, which are less surely assigned, HSE06 gave a value for 7, and was 0.54 eV off on average (8% of the insulator's calculated gap), mostly too low. That missed our marks, but beat predicting no change between like cases. Against 36 measured valence offsets at insulators, HSE06 was 0.73 eV off on average (36% of their size), mostly too low. That missed our marks, but beat predicting no change between like cases. HSE06's isotropic hyperfine couplings were a median of 22% from 9 measured ones. That missed our marks, but beat predicting no change between like cases. On SiO₂ on strained Si₀.₇₅Ge₀.₂₅(001): The disorder of so small a cell leaves a built-in field of about 0.5 V/nm in the film, in HSE06, which shifts its levels with depth. The alloy's order has two planes of pure Si and two of half Ge in turn, which a trend with depth will follow. The three planes beside interface 2 have no Ge."}, {"for": ["50%: a vacancy of O, 2.7 Å into the amorphous SiO₂ from interface 1, strained Si₀.₅Ge₀.₅(001) under SiO₂ (at O204, which was bonded to two Si), from the valence edge of Si₀.₅Ge₀.₅"], "about": "Plane-wave PAW DFT, with waves that fade out about a cutoff of 510 eV and end at 561, the one k-point (¼, ¼, ¼) and 0.01 eV of Gaussian smearing. The meta-GGA r²SCAN and the screened hybrid HSE06 each relaxed all the atoms, at a fixed lattice. Each cell is a periodic stack of 200 to 350 atoms or so, and a charge's images are corrected for in a model of layered dielectrics. Each charge has the lowest form that a search found near that site with the charge kept at the defect. Where a level lies outside the stack's gap, one of its charges is only metastable, and may lie several eV over a form that gives its carrier to the bands. A layer's band edges are calculated apart, in the same functional on a k-mesh, and lined up by the potential at its inner atoms. They are the bulk material's, and lack a thin layer's confinement, though a monolayer's are those of the lone sheet. A crystal's have r²SCAN's shift from spin–orbit coupling, which nothing else has, and a glass's lie in the tails of its bands. Against 10 measured levels of dangling bonds at Si and SiC under SiO₂, HSE06 was 0.58 eV off on average (28% of the gap). That failed our check, as it did no better between like cases than predicting no change. On Si its +1/0 levels were on average 0.31 eV too low (28%), and its 0/−1 levels 0.13 eV too high (12%). On SiC those of a C adatom over a second-layer C, which may not be the measured centre, were 2.01 eV too high (62%). Against 46 measured levels of main-group defects in bulk crystals, placed in the middle of such stacks' channels, HSE06 gave a value for 43, and was 0.13 eV off on average (7% of the gap). That missed our marks, but beat predicting no change between like cases. Against 24 measured levels of transition metals placed likewise, HSE06 was 0.18 eV off on average (13% of the gap). That passed our check. Against 9 measured levels in insulators, which are less surely assigned, HSE06 gave a value for 7, and was 0.54 eV off on average (8% of the insulator's calculated gap), mostly too low. That missed our marks, but beat predicting no change between like cases. Against 36 measured valence offsets at insulators, HSE06 was 0.73 eV off on average (36% of their size), mostly too low. That missed our marks, but beat predicting no change between like cases. HSE06's isotropic hyperfine couplings were a median of 22% from 9 measured ones. That missed our marks, but beat predicting no change between like cases. On SiO₂ on strained Si₀.₅Ge₀.₅(001): The disorder of so small a cell leaves a built-in field of about 0.5 V/nm in the film, in HSE06, which shifts its levels with depth."}], "members": [{"member": "0%: a vacancy of O, 2.7 Å into the amorphous SiO₂ from interface 1, Si(001) under SiO₂ (at O204, which was bonded to two Si), from the valence edge of Si", "note": "In HSE06 these two charges are never the lowest together. A cell of twice the area moves HSE06's energy of charge +2 by +0.19 eV, so the values aren't converged to better than that.", "HSE06": -3.21, "HISS": -3.16, "TASK": -3.76, "r²SCAN": -3.47}, {"member": "25%: a vacancy of O, 2.7 Å into the amorphous SiO₂ from interface 1, strained Si₀.₇₅Ge₀.₂₅(001) under SiO₂ (at O204, which was bonded to two Si), from the valence edge of Si₀.₇₅Ge₀.₂₅", "note": "In HSE06 these two charges are never the lowest together. A cell of twice the area moves HSE06's energy of charge +2 by +0.18 eV, so the values aren't converged to better than that.", "HSE06": -3.02, "HISS": -3.06, "TASK": -3.4, "r²SCAN": -3.08}, {"member": "50%: a vacancy of O, 2.7 Å into the amorphous SiO₂ from interface 1, strained Si₀.₅Ge₀.₅(001) under SiO₂ (at O204, which was bonded to two Si), from the valence edge of Si₀.₅Ge₀.₅", "note": "In HSE06 these two charges are never the lowest together. A cell of twice the area moves HSE06's energy of charge +2 by +0.23 eV, so the values aren't converged to better than that.", "HSE06": -3.23, "HISS": -3.3, "TASK": -3.55, "r²SCAN": -3.24}], "agreement": {"margin": 0.05, "HISS against HSE06": {"on_each_member's_sign": {"agree": 3, "disagree": 0}, "on_each_pair's_order": {"agree": 2, "disagree": 0, "too_close_to_tell": 1}, "mean_difference": -0.02, "mean_absolute_difference_as_percent_of_the_mean_size": 1.7, "mean_absolute_difference_in_changes_between_members_as_percent_of_their_mean_size": 57.1}, "TASK against HSE06": {"on_each_member's_sign": {"agree": 3, "disagree": 0}, "on_each_pair's_order": {"agree": 2, "disagree": 0, "too_close_to_tell": 1}, "mean_difference": -0.417, "mean_absolute_difference_as_percent_of_the_mean_size": 13.2, "mean_absolute_difference_in_changes_between_members_as_percent_of_their_mean_size": 109.5}, "r²SCAN against HSE06": {"on_each_member's_sign": {"agree": 3, "disagree": 0}, "on_each_pair's_order": {"agree": 2, "disagree": 0, "too_close_to_tell": 1}, "mean_difference": -0.11, "mean_absolute_difference_as_percent_of_the_mean_size": 3.5, "mean_absolute_difference_in_changes_between_members_as_percent_of_their_mean_size": 119.0}}}, {"quantity": "the formation energy of charge +2, in eV, with atoms exchanged with their elements and the Fermi level at the valence edge that each member names", "methods_and_checks": [{"for": ["0%: a vacancy of O, 2.7 Å into the amorphous SiO₂ from interface 1, Si(001) under SiO₂ (at O204, which was bonded to two Si), from the valence edge of Si"], "about": "Plane-wave PAW DFT, with waves that fade out about a cutoff of 510 eV and end at 561, the one k-point (¼, ¼, ¼) and 0.01 eV of Gaussian smearing. The meta-GGA r²SCAN and the screened hybrid HSE06 each relaxed all the atoms, at a fixed lattice. Each cell is a periodic stack of 200 to 350 atoms or so, and a charge's images are corrected for in a model of layered dielectrics. Each charge has the lowest form that a search found near that site with the charge kept at the defect. Where a level lies outside the stack's gap, one of its charges is only metastable, and may lie several eV over a form that gives its carrier to the bands. A layer's band edges are calculated apart, in the same functional on a k-mesh, and lined up by the potential at its inner atoms. They are the bulk material's, and lack a thin layer's confinement, though a monolayer's are those of the lone sheet. A crystal's have r²SCAN's shift from spin–orbit coupling, which nothing else has, and a glass's lie in the tails of its bands. Against 10 measured levels of dangling bonds at Si and SiC under SiO₂, HSE06 was 0.58 eV off on average (28% of the gap). That failed our check, as it did no better between like cases than predicting no change. On Si its +1/0 levels were on average 0.31 eV too low (28%), and its 0/−1 levels 0.13 eV too high (12%). On SiC those of a C adatom over a second-layer C, which may not be the measured centre, were 2.01 eV too high (62%). Against 46 measured levels of main-group defects in bulk crystals, placed in the middle of such stacks' channels, HSE06 gave a value for 43, and was 0.13 eV off on average (7% of the gap). That missed our marks, but beat predicting no change between like cases. Against 24 measured levels of transition metals placed likewise, HSE06 was 0.18 eV off on average (13% of the gap). That passed our check. Against 9 measured levels in insulators, which are less surely assigned, HSE06 gave a value for 7, and was 0.54 eV off on average (8% of the insulator's calculated gap), mostly too low. That missed our marks, but beat predicting no change between like cases. Against 36 measured valence offsets at insulators, HSE06 was 0.73 eV off on average (36% of their size), mostly too low. That missed our marks, but beat predicting no change between like cases. HSE06's isotropic hyperfine couplings were a median of 22% from 9 measured ones. That missed our marks, but beat predicting no change between like cases. On SiO₂ on Si(001) (model 3): The disorder of so small a cell leaves a built-in field of about 0.5 V/nm in the film, in HSE06, which shifts its levels with depth."}, {"for": ["25%: a vacancy of O, 2.7 Å into the amorphous SiO₂ from interface 1, strained Si₀.₇₅Ge₀.₂₅(001) under SiO₂ (at O204, which was bonded to two Si), from the valence edge of Si₀.₇₅Ge₀.₂₅"], "about": "Plane-wave PAW DFT, with waves that fade out about a cutoff of 510 eV and end at 561, the one k-point (¼, ¼, ¼) and 0.01 eV of Gaussian smearing. The meta-GGA r²SCAN and the screened hybrid HSE06 each relaxed all the atoms, at a fixed lattice. Each cell is a periodic stack of 200 to 350 atoms or so, and a charge's images are corrected for in a model of layered dielectrics. Each charge has the lowest form that a search found near that site with the charge kept at the defect. Where a level lies outside the stack's gap, one of its charges is only metastable, and may lie several eV over a form that gives its carrier to the bands. A layer's band edges are calculated apart, in the same functional on a k-mesh, and lined up by the potential at its inner atoms. They are the bulk material's, and lack a thin layer's confinement, though a monolayer's are those of the lone sheet. A crystal's have r²SCAN's shift from spin–orbit coupling, which nothing else has, and a glass's lie in the tails of its bands. Against 10 measured levels of dangling bonds at Si and SiC under SiO₂, HSE06 was 0.58 eV off on average (28% of the gap). That failed our check, as it did no better between like cases than predicting no change. On Si its +1/0 levels were on average 0.31 eV too low (28%), and its 0/−1 levels 0.13 eV too high (12%). On SiC those of a C adatom over a second-layer C, which may not be the measured centre, were 2.01 eV too high (62%). Against 46 measured levels of main-group defects in bulk crystals, placed in the middle of such stacks' channels, HSE06 gave a value for 43, and was 0.13 eV off on average (7% of the gap). That missed our marks, but beat predicting no change between like cases. Against 24 measured levels of transition metals placed likewise, HSE06 was 0.18 eV off on average (13% of the gap). That passed our check. Against 9 measured levels in insulators, which are less surely assigned, HSE06 gave a value for 7, and was 0.54 eV off on average (8% of the insulator's calculated gap), mostly too low. That missed our marks, but beat predicting no change between like cases. Against 36 measured valence offsets at insulators, HSE06 was 0.73 eV off on average (36% of their size), mostly too low. That missed our marks, but beat predicting no change between like cases. HSE06's isotropic hyperfine couplings were a median of 22% from 9 measured ones. That missed our marks, but beat predicting no change between like cases. On SiO₂ on strained Si₀.₇₅Ge₀.₂₅(001): The disorder of so small a cell leaves a built-in field of about 0.5 V/nm in the film, in HSE06, which shifts its levels with depth. The alloy's order has two planes of pure Si and two of half Ge in turn, which a trend with depth will follow. The three planes beside interface 2 have no Ge."}, {"for": ["50%: a vacancy of O, 2.7 Å into the amorphous SiO₂ from interface 1, strained Si₀.₅Ge₀.₅(001) under SiO₂ (at O204, which was bonded to two Si), from the valence edge of Si₀.₅Ge₀.₅"], "about": "Plane-wave PAW DFT, with waves that fade out about a cutoff of 510 eV and end at 561, the one k-point (¼, ¼, ¼) and 0.01 eV of Gaussian smearing. The meta-GGA r²SCAN and the screened hybrid HSE06 each relaxed all the atoms, at a fixed lattice. Each cell is a periodic stack of 200 to 350 atoms or so, and a charge's images are corrected for in a model of layered dielectrics. Each charge has the lowest form that a search found near that site with the charge kept at the defect. Where a level lies outside the stack's gap, one of its charges is only metastable, and may lie several eV over a form that gives its carrier to the bands. A layer's band edges are calculated apart, in the same functional on a k-mesh, and lined up by the potential at its inner atoms. They are the bulk material's, and lack a thin layer's confinement, though a monolayer's are those of the lone sheet. A crystal's have r²SCAN's shift from spin–orbit coupling, which nothing else has, and a glass's lie in the tails of its bands. Against 10 measured levels of dangling bonds at Si and SiC under SiO₂, HSE06 was 0.58 eV off on average (28% of the gap). That failed our check, as it did no better between like cases than predicting no change. On Si its +1/0 levels were on average 0.31 eV too low (28%), and its 0/−1 levels 0.13 eV too high (12%). On SiC those of a C adatom over a second-layer C, which may not be the measured centre, were 2.01 eV too high (62%). Against 46 measured levels of main-group defects in bulk crystals, placed in the middle of such stacks' channels, HSE06 gave a value for 43, and was 0.13 eV off on average (7% of the gap). That missed our marks, but beat predicting no change between like cases. Against 24 measured levels of transition metals placed likewise, HSE06 was 0.18 eV off on average (13% of the gap). That passed our check. Against 9 measured levels in insulators, which are less surely assigned, HSE06 gave a value for 7, and was 0.54 eV off on average (8% of the insulator's calculated gap), mostly too low. That missed our marks, but beat predicting no change between like cases. Against 36 measured valence offsets at insulators, HSE06 was 0.73 eV off on average (36% of their size), mostly too low. That missed our marks, but beat predicting no change between like cases. HSE06's isotropic hyperfine couplings were a median of 22% from 9 measured ones. That missed our marks, but beat predicting no change between like cases. On SiO₂ on strained Si₀.₅Ge₀.₅(001): The disorder of so small a cell leaves a built-in field of about 0.5 V/nm in the film, in HSE06, which shifts its levels with depth."}], "members": [{"member": "0%: a vacancy of O, 2.7 Å into the amorphous SiO₂ from interface 1, Si(001) under SiO₂ (at O204, which was bonded to two Si), from the valence edge of Si", "note": "A cell of twice the area moves HSE06's energy of charge +2 by +0.19 eV, so the values aren't converged to better than that.", "HSE06": 8.64, "HISS": 8.97, "r²SCAN": 9.15}, {"member": "25%: a vacancy of O, 2.7 Å into the amorphous SiO₂ from interface 1, strained Si₀.₇₅Ge₀.₂₅(001) under SiO₂ (at O204, which was bonded to two Si), from the valence edge of Si₀.₇₅Ge₀.₂₅", "note": "A cell of twice the area moves HSE06's energy of charge +2 by +0.18 eV, so the values aren't converged to better than that.", "HSE06": 9.03, "HISS": 9.4, "r²SCAN": 9.53}, {"member": "50%: a vacancy of O, 2.7 Å into the amorphous SiO₂ from interface 1, strained Si₀.₅Ge₀.₅(001) under SiO₂ (at O204, which was bonded to two Si), from the valence edge of Si₀.₅Ge₀.₅", "note": "A cell of twice the area moves HSE06's energy of charge +2 by +0.23 eV, so the values aren't converged to better than that.", "HSE06": 9.44, "HISS": 9.87, "r²SCAN": 9.87}], "agreement": {"margin": 0.05, "all methods": {"on_each_member's_sign": {"agree": 3, "disagree": 0}, "on_each_pair's_order": {"agree": 3, "disagree": 0}}, "HISS against HSE06": {"on_each_member's_sign": {"agree": 3, "disagree": 0}, "on_each_pair's_order": {"agree": 3, "disagree": 0}, "mean_difference": 0.377, "mean_absolute_difference_as_percent_of_the_mean_size": 4.2, "mean_absolute_difference_in_changes_between_members_as_percent_of_their_mean_size": 12.5}, "r²SCAN against HSE06": {"on_each_member's_sign": {"agree": 3, "disagree": 0}, "on_each_pair's_order": {"agree": 3, "disagree": 0}, "mean_difference": 0.48, "mean_absolute_difference_as_percent_of_the_mean_size": 5.3, "mean_absolute_difference_in_changes_between_members_as_percent_of_their_mean_size": 10.0}}}, {"quantity": "the formation energy of charge +1, in eV, with atoms exchanged with their elements and the Fermi level at the valence edge that each member names", "methods_and_checks": [{"for": ["0%: a vacancy of O, 2.7 Å into the amorphous SiO₂ from interface 1, Si(001) under SiO₂ (at O204, which was bonded to two Si), from the valence edge of Si"], "about": "Plane-wave PAW DFT, with waves that fade out about a cutoff of 510 eV and end at 561, the one k-point (¼, ¼, ¼) and 0.01 eV of Gaussian smearing. The meta-GGA r²SCAN and the screened hybrid HSE06 each relaxed all the atoms, at a fixed lattice. Each cell is a periodic stack of 200 to 350 atoms or so, and a charge's images are corrected for in a model of layered dielectrics. Each charge has the lowest form that a search found near that site with the charge kept at the defect. Where a level lies outside the stack's gap, one of its charges is only metastable, and may lie several eV over a form that gives its carrier to the bands. A layer's band edges are calculated apart, in the same functional on a k-mesh, and lined up by the potential at its inner atoms. They are the bulk material's, and lack a thin layer's confinement, though a monolayer's are those of the lone sheet. A crystal's have r²SCAN's shift from spin–orbit coupling, which nothing else has, and a glass's lie in the tails of its bands. Against 10 measured levels of dangling bonds at Si and SiC under SiO₂, HSE06 was 0.58 eV off on average (28% of the gap). That failed our check, as it did no better between like cases than predicting no change. On Si its +1/0 levels were on average 0.31 eV too low (28%), and its 0/−1 levels 0.13 eV too high (12%). On SiC those of a C adatom over a second-layer C, which may not be the measured centre, were 2.01 eV too high (62%). Against 46 measured levels of main-group defects in bulk crystals, placed in the middle of such stacks' channels, HSE06 gave a value for 43, and was 0.13 eV off on average (7% of the gap). That missed our marks, but beat predicting no change between like cases. Against 24 measured levels of transition metals placed likewise, HSE06 was 0.18 eV off on average (13% of the gap). That passed our check. Against 9 measured levels in insulators, which are less surely assigned, HSE06 gave a value for 7, and was 0.54 eV off on average (8% of the insulator's calculated gap), mostly too low. That missed our marks, but beat predicting no change between like cases. Against 36 measured valence offsets at insulators, HSE06 was 0.73 eV off on average (36% of their size), mostly too low. That missed our marks, but beat predicting no change between like cases. HSE06's isotropic hyperfine couplings were a median of 22% from 9 measured ones. That missed our marks, but beat predicting no change between like cases. On SiO₂ on Si(001) (model 3): The disorder of so small a cell leaves a built-in field of about 0.5 V/nm in the film, in HSE06, which shifts its levels with depth."}, {"for": ["25%: a vacancy of O, 2.7 Å into the amorphous SiO₂ from interface 1, strained Si₀.₇₅Ge₀.₂₅(001) under SiO₂ (at O204, which was bonded to two Si), from the valence edge of Si₀.₇₅Ge₀.₂₅"], "about": "Plane-wave PAW DFT, with waves that fade out about a cutoff of 510 eV and end at 561, the one k-point (¼, ¼, ¼) and 0.01 eV of Gaussian smearing. The meta-GGA r²SCAN and the screened hybrid HSE06 each relaxed all the atoms, at a fixed lattice. Each cell is a periodic stack of 200 to 350 atoms or so, and a charge's images are corrected for in a model of layered dielectrics. Each charge has the lowest form that a search found near that site with the charge kept at the defect. Where a level lies outside the stack's gap, one of its charges is only metastable, and may lie several eV over a form that gives its carrier to the bands. A layer's band edges are calculated apart, in the same functional on a k-mesh, and lined up by the potential at its inner atoms. They are the bulk material's, and lack a thin layer's confinement, though a monolayer's are those of the lone sheet. A crystal's have r²SCAN's shift from spin–orbit coupling, which nothing else has, and a glass's lie in the tails of its bands. Against 10 measured levels of dangling bonds at Si and SiC under SiO₂, HSE06 was 0.58 eV off on average (28% of the gap). That failed our check, as it did no better between like cases than predicting no change. On Si its +1/0 levels were on average 0.31 eV too low (28%), and its 0/−1 levels 0.13 eV too high (12%). On SiC those of a C adatom over a second-layer C, which may not be the measured centre, were 2.01 eV too high (62%). Against 46 measured levels of main-group defects in bulk crystals, placed in the middle of such stacks' channels, HSE06 gave a value for 43, and was 0.13 eV off on average (7% of the gap). That missed our marks, but beat predicting no change between like cases. Against 24 measured levels of transition metals placed likewise, HSE06 was 0.18 eV off on average (13% of the gap). That passed our check. Against 9 measured levels in insulators, which are less surely assigned, HSE06 gave a value for 7, and was 0.54 eV off on average (8% of the insulator's calculated gap), mostly too low. That missed our marks, but beat predicting no change between like cases. Against 36 measured valence offsets at insulators, HSE06 was 0.73 eV off on average (36% of their size), mostly too low. That missed our marks, but beat predicting no change between like cases. HSE06's isotropic hyperfine couplings were a median of 22% from 9 measured ones. That missed our marks, but beat predicting no change between like cases. On SiO₂ on strained Si₀.₇₅Ge₀.₂₅(001): The disorder of so small a cell leaves a built-in field of about 0.5 V/nm in the film, in HSE06, which shifts its levels with depth. The alloy's order has two planes of pure Si and two of half Ge in turn, which a trend with depth will follow. The three planes beside interface 2 have no Ge."}, {"for": ["50%: a vacancy of O, 2.7 Å into the amorphous SiO₂ from interface 1, strained Si₀.₅Ge₀.₅(001) under SiO₂ (at O204, which was bonded to two Si), from the valence edge of Si₀.₅Ge₀.₅"], "about": "Plane-wave PAW DFT, with waves that fade out about a cutoff of 510 eV and end at 561, the one k-point (¼, ¼, ¼) and 0.01 eV of Gaussian smearing. The meta-GGA r²SCAN and the screened hybrid HSE06 each relaxed all the atoms, at a fixed lattice. Each cell is a periodic stack of 200 to 350 atoms or so, and a charge's images are corrected for in a model of layered dielectrics. Each charge has the lowest form that a search found near that site with the charge kept at the defect. Where a level lies outside the stack's gap, one of its charges is only metastable, and may lie several eV over a form that gives its carrier to the bands. A layer's band edges are calculated apart, in the same functional on a k-mesh, and lined up by the potential at its inner atoms. They are the bulk material's, and lack a thin layer's confinement, though a monolayer's are those of the lone sheet. A crystal's have r²SCAN's shift from spin–orbit coupling, which nothing else has, and a glass's lie in the tails of its bands. Against 10 measured levels of dangling bonds at Si and SiC under SiO₂, HSE06 was 0.58 eV off on average (28% of the gap). That failed our check, as it did no better between like cases than predicting no change. On Si its +1/0 levels were on average 0.31 eV too low (28%), and its 0/−1 levels 0.13 eV too high (12%). On SiC those of a C adatom over a second-layer C, which may not be the measured centre, were 2.01 eV too high (62%). Against 46 measured levels of main-group defects in bulk crystals, placed in the middle of such stacks' channels, HSE06 gave a value for 43, and was 0.13 eV off on average (7% of the gap). That missed our marks, but beat predicting no change between like cases. Against 24 measured levels of transition metals placed likewise, HSE06 was 0.18 eV off on average (13% of the gap). That passed our check. Against 9 measured levels in insulators, which are less surely assigned, HSE06 gave a value for 7, and was 0.54 eV off on average (8% of the insulator's calculated gap), mostly too low. That missed our marks, but beat predicting no change between like cases. Against 36 measured valence offsets at insulators, HSE06 was 0.73 eV off on average (36% of their size), mostly too low. That missed our marks, but beat predicting no change between like cases. HSE06's isotropic hyperfine couplings were a median of 22% from 9 measured ones. That missed our marks, but beat predicting no change between like cases. On SiO₂ on strained Si₀.₅Ge₀.₅(001): The disorder of so small a cell leaves a built-in field of about 0.5 V/nm in the film, in HSE06, which shifts its levels with depth."}], "members": [{"member": "0%: a vacancy of O, 2.7 Å into the amorphous SiO₂ from interface 1, Si(001) under SiO₂ (at O204, which was bonded to two Si), from the valence edge of Si", "note": "A cell of twice the area moves HSE06's energy of charge +2 by +0.19 eV, so the values aren't converged to better than that.", "HSE06": 8.67, "HISS": 9.05, "r²SCAN": 9.08}, {"member": "25%: a vacancy of O, 2.7 Å into the amorphous SiO₂ from interface 1, strained Si₀.₇₅Ge₀.₂₅(001) under SiO₂ (at O204, which was bonded to two Si), from the valence edge of Si₀.₇₅Ge₀.₂₅", "note": "A cell of twice the area moves HSE06's energy of charge +2 by +0.18 eV, so the values aren't converged to better than that.", "HSE06": 8.47, "HISS": 8.95, "r²SCAN": 8.7}, {"member": "50%: a vacancy of O, 2.7 Å into the amorphous SiO₂ from interface 1, strained Si₀.₅Ge₀.₅(001) under SiO₂ (at O204, which was bonded to two Si), from the valence edge of Si₀.₅Ge₀.₅", "note": "A cell of twice the area moves HSE06's energy of charge +2 by +0.23 eV, so the values aren't converged to better than that.", "HSE06": 8.68, "HISS": 9.19, "r²SCAN": 8.86}], "agreement": {"margin": 0.05, "all methods": {"on_each_member's_sign": {"agree": 3, "disagree": 0}, "on_each_pair's_order": {"agree": 2, "disagree": 1}}, "HISS against HSE06": {"on_each_member's_sign": {"agree": 3, "disagree": 0}, "on_each_pair's_order": {"agree": 2, "disagree": 0, "too_close_to_tell": 1}, "mean_difference": 0.457, "mean_absolute_difference_as_percent_of_the_mean_size": 5.3, "mean_absolute_difference_in_changes_between_members_as_percent_of_their_mean_size": 61.9}, "r²SCAN against HSE06": {"on_each_member's_sign": {"agree": 3, "disagree": 0}, "on_each_pair's_order": {"agree": 2, "disagree": 0, "too_close_to_tell": 1}, "mean_difference": 0.273, "mean_absolute_difference_as_percent_of_the_mean_size": 3.2, "mean_absolute_difference_in_changes_between_members_as_percent_of_their_mean_size": 109.5}}}, {"quantity": "the formation energy of charge 0, in eV, with atoms exchanged with their elements", "methods_and_checks": [{"for": ["0%: a vacancy of O, 2.7 Å into the amorphous SiO₂ from interface 1, Si(001) under SiO₂ (at O204, which was bonded to two Si), from the valence edge of Si"], "about": "Plane-wave PAW DFT, with waves that fade out about a cutoff of 510 eV and end at 561, the one k-point (¼, ¼, ¼) and 0.01 eV of Gaussian smearing. The meta-GGA r²SCAN and the screened hybrid HSE06 each relaxed all the atoms, at a fixed lattice. Each cell is a periodic stack of 200 to 350 atoms or so, and a charge's images are corrected for in a model of layered dielectrics. Each charge has the lowest form that a search found near that site with the charge kept at the defect. Where a level lies outside the stack's gap, one of its charges is only metastable, and may lie several eV over a form that gives its carrier to the bands. A layer's band edges are calculated apart, in the same functional on a k-mesh, and lined up by the potential at its inner atoms. They are the bulk material's, and lack a thin layer's confinement, though a monolayer's are those of the lone sheet. A crystal's have r²SCAN's shift from spin–orbit coupling, which nothing else has, and a glass's lie in the tails of its bands. Against 10 measured levels of dangling bonds at Si and SiC under SiO₂, HSE06 was 0.58 eV off on average (28% of the gap). That failed our check, as it did no better between like cases than predicting no change. On Si its +1/0 levels were on average 0.31 eV too low (28%), and its 0/−1 levels 0.13 eV too high (12%). On SiC those of a C adatom over a second-layer C, which may not be the measured centre, were 2.01 eV too high (62%). Against 46 measured levels of main-group defects in bulk crystals, placed in the middle of such stacks' channels, HSE06 gave a value for 43, and was 0.13 eV off on average (7% of the gap). That missed our marks, but beat predicting no change between like cases. Against 24 measured levels of transition metals placed likewise, HSE06 was 0.18 eV off on average (13% of the gap). That passed our check. Against 9 measured levels in insulators, which are less surely assigned, HSE06 gave a value for 7, and was 0.54 eV off on average (8% of the insulator's calculated gap), mostly too low. That missed our marks, but beat predicting no change between like cases. Against 36 measured valence offsets at insulators, HSE06 was 0.73 eV off on average (36% of their size), mostly too low. That missed our marks, but beat predicting no change between like cases. HSE06's isotropic hyperfine couplings were a median of 22% from 9 measured ones. That missed our marks, but beat predicting no change between like cases. On SiO₂ on Si(001) (model 3): The disorder of so small a cell leaves a built-in field of about 0.5 V/nm in the film, in HSE06, which shifts its levels with depth."}, {"for": ["25%: a vacancy of O, 2.7 Å into the amorphous SiO₂ from interface 1, strained Si₀.₇₅Ge₀.₂₅(001) under SiO₂ (at O204, which was bonded to two Si), from the valence edge of Si₀.₇₅Ge₀.₂₅"], "about": "Plane-wave PAW DFT, with waves that fade out about a cutoff of 510 eV and end at 561, the one k-point (¼, ¼, ¼) and 0.01 eV of Gaussian smearing. The meta-GGA r²SCAN and the screened hybrid HSE06 each relaxed all the atoms, at a fixed lattice. Each cell is a periodic stack of 200 to 350 atoms or so, and a charge's images are corrected for in a model of layered dielectrics. Each charge has the lowest form that a search found near that site with the charge kept at the defect. Where a level lies outside the stack's gap, one of its charges is only metastable, and may lie several eV over a form that gives its carrier to the bands. A layer's band edges are calculated apart, in the same functional on a k-mesh, and lined up by the potential at its inner atoms. They are the bulk material's, and lack a thin layer's confinement, though a monolayer's are those of the lone sheet. A crystal's have r²SCAN's shift from spin–orbit coupling, which nothing else has, and a glass's lie in the tails of its bands. Against 10 measured levels of dangling bonds at Si and SiC under SiO₂, HSE06 was 0.58 eV off on average (28% of the gap). That failed our check, as it did no better between like cases than predicting no change. On Si its +1/0 levels were on average 0.31 eV too low (28%), and its 0/−1 levels 0.13 eV too high (12%). On SiC those of a C adatom over a second-layer C, which may not be the measured centre, were 2.01 eV too high (62%). Against 46 measured levels of main-group defects in bulk crystals, placed in the middle of such stacks' channels, HSE06 gave a value for 43, and was 0.13 eV off on average (7% of the gap). That missed our marks, but beat predicting no change between like cases. Against 24 measured levels of transition metals placed likewise, HSE06 was 0.18 eV off on average (13% of the gap). That passed our check. Against 9 measured levels in insulators, which are less surely assigned, HSE06 gave a value for 7, and was 0.54 eV off on average (8% of the insulator's calculated gap), mostly too low. That missed our marks, but beat predicting no change between like cases. Against 36 measured valence offsets at insulators, HSE06 was 0.73 eV off on average (36% of their size), mostly too low. That missed our marks, but beat predicting no change between like cases. HSE06's isotropic hyperfine couplings were a median of 22% from 9 measured ones. That missed our marks, but beat predicting no change between like cases. On SiO₂ on strained Si₀.₇₅Ge₀.₂₅(001): The disorder of so small a cell leaves a built-in field of about 0.5 V/nm in the film, in HSE06, which shifts its levels with depth. The alloy's order has two planes of pure Si and two of half Ge in turn, which a trend with depth will follow. The three planes beside interface 2 have no Ge."}, {"for": ["50%: a vacancy of O, 2.7 Å into the amorphous SiO₂ from interface 1, strained Si₀.₅Ge₀.₅(001) under SiO₂ (at O204, which was bonded to two Si), from the valence edge of Si₀.₅Ge₀.₅"], "about": "Plane-wave PAW DFT, with waves that fade out about a cutoff of 510 eV and end at 561, the one k-point (¼, ¼, ¼) and 0.01 eV of Gaussian smearing. The meta-GGA r²SCAN and the screened hybrid HSE06 each relaxed all the atoms, at a fixed lattice. Each cell is a periodic stack of 200 to 350 atoms or so, and a charge's images are corrected for in a model of layered dielectrics. Each charge has the lowest form that a search found near that site with the charge kept at the defect. Where a level lies outside the stack's gap, one of its charges is only metastable, and may lie several eV over a form that gives its carrier to the bands. A layer's band edges are calculated apart, in the same functional on a k-mesh, and lined up by the potential at its inner atoms. They are the bulk material's, and lack a thin layer's confinement, though a monolayer's are those of the lone sheet. A crystal's have r²SCAN's shift from spin–orbit coupling, which nothing else has, and a glass's lie in the tails of its bands. Against 10 measured levels of dangling bonds at Si and SiC under SiO₂, HSE06 was 0.58 eV off on average (28% of the gap). That failed our check, as it did no better between like cases than predicting no change. On Si its +1/0 levels were on average 0.31 eV too low (28%), and its 0/−1 levels 0.13 eV too high (12%). On SiC those of a C adatom over a second-layer C, which may not be the measured centre, were 2.01 eV too high (62%). Against 46 measured levels of main-group defects in bulk crystals, placed in the middle of such stacks' channels, HSE06 gave a value for 43, and was 0.13 eV off on average (7% of the gap). That missed our marks, but beat predicting no change between like cases. Against 24 measured levels of transition metals placed likewise, HSE06 was 0.18 eV off on average (13% of the gap). That passed our check. Against 9 measured levels in insulators, which are less surely assigned, HSE06 gave a value for 7, and was 0.54 eV off on average (8% of the insulator's calculated gap), mostly too low. That missed our marks, but beat predicting no change between like cases. Against 36 measured valence offsets at insulators, HSE06 was 0.73 eV off on average (36% of their size), mostly too low. That missed our marks, but beat predicting no change between like cases. HSE06's isotropic hyperfine couplings were a median of 22% from 9 measured ones. That missed our marks, but beat predicting no change between like cases. On SiO₂ on strained Si₀.₅Ge₀.₅(001): The disorder of so small a cell leaves a built-in field of about 0.5 V/nm in the film, in HSE06, which shifts its levels with depth."}], "members": [{"member": "0%: a vacancy of O, 2.7 Å into the amorphous SiO₂ from interface 1, Si(001) under SiO₂ (at O204, which was bonded to two Si), from the valence edge of Si", "note": "A cell of twice the area moves HSE06's energy of charge +2 by +0.19 eV, so the values aren't converged to better than that.", "HSE06": 5.46, "HISS": 5.89, "r²SCAN": 5.62}, {"member": "25%: a vacancy of O, 2.7 Å into the amorphous SiO₂ from interface 1, strained Si₀.₇₅Ge₀.₂₅(001) under SiO₂ (at O204, which was bonded to two Si), from the valence edge of Si₀.₇₅Ge₀.₂₅", "note": "A cell of twice the area moves HSE06's energy of charge +2 by +0.18 eV, so the values aren't converged to better than that.", "HSE06": 5.46, "HISS": 5.9, "r²SCAN": 5.61}, {"member": "50%: a vacancy of O, 2.7 Å into the amorphous SiO₂ from interface 1, strained Si₀.₅Ge₀.₅(001) under SiO₂ (at O204, which was bonded to two Si), from the valence edge of Si₀.₅Ge₀.₅", "note": "A cell of twice the area moves HSE06's energy of charge +2 by +0.23 eV, so the values aren't converged to better than that.", "HSE06": 5.45, "HISS": 5.9, "r²SCAN": 5.61}], "agreement": {"margin": 0.05, "all methods": {"on_each_member's_sign": {"agree": 3, "disagree": 0}, "on_each_pair's_order": {"agree": 0, "disagree": 0, "too_close_to_tell": 3}}, "HISS against HSE06": {"on_each_member's_sign": {"agree": 3, "disagree": 0}, "on_each_pair's_order": {"agree": 0, "disagree": 0, "too_close_to_tell": 3}, "mean_difference": 0.44, "mean_absolute_difference_as_percent_of_the_mean_size": 8.1, "mean_absolute_difference_in_changes_between_members_as_percent_of_their_mean_size": null}, "r²SCAN against HSE06": {"on_each_member's_sign": {"agree": 3, "disagree": 0}, "on_each_pair's_order": {"agree": 0, "disagree": 0, "too_close_to_tell": 3}, "mean_difference": 0.157, "mean_absolute_difference_as_percent_of_the_mean_size": 2.9, "mean_absolute_difference_in_changes_between_members_as_percent_of_their_mean_size": null}}}]}